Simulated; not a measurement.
{"formula": "Ba3LaTa2O9", "space_group": "P-3m1", "property": "Bader charges", "method": {"name": "r²SCAN, with Bader's analysis of the density", "program": "our DFT code", "known_error": "In our tests on over 100 crystals, our DFT code's and VASP's mean charges of an element differed by 0.01 e in the median, and by about 0.3 e at most, in perchlorates, where our DFT code's match a calculation with all the electrons."}, "notes": ["A Bader charge is not an oxidation state: in a salt it's usually smaller, and in an alloy it also counts how the atoms share the space.", "Our own script averages the atoms' charges, and gives any maximum of the density on a bond between two like atoms of a non-metal or metalloid to those atoms.", "Electrons between the atoms, as in an electride, count as an atom's unless the density has a maximum there.", "The values leave out spin–orbit coupling."], "values": {"mean_charges_e": {"Ba": 1.57, "La": 2.03, "Ta": 2.83, "O": -1.38}, "mean_basin_volumes_Å3": {"Ba": 23.5, "La": 17.6, "Ta": 9.5, "O": 14.0}}, "structure": {"cell": {"a": 5.977, "c": 7.532}, "sites": [["Ba", "1a", 0, 0, 0], ["Ba", "2d", "1/3", "2/3", 0.3135], ["La", "1b", 0, 0, 0.5], ["Ta", "2d", "1/3", "2/3", 0.8425], ["O", "3e", 0.5, 0, 0], ["O", "6i", 0.1779, 0.8221, 0.6958]], "relaxed_in": "r²SCAN", "starting_structure": "a calculated one from the Alexandria database"}, "ground_state": {"method": "r²SCAN", "program": "our DFT code", "energy_above_hull_meV_per_atom": 44, "magnetic_order": "none"}, "notes_on_the_results": {"notes": ["The remaining notes are on the crystal's structure and ground state.", "The ground state's Fermi level lies about 0.4 eV above a gap of about 3.7 eV, with 1 electron between them for every 15 atoms."]}, "run_times": {"this_property": ["Our DFT code, r²SCAN single point with Bader charges (15 atoms, 525 k-points): 14 s on 16 vCPUs (AMD EPYC)."]}}